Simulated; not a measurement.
{"material": "amorphous Dy₂Zr₂O₇ on monolayer MoS₂", "family": "amorphous insulators on monolayer channels", "design": {"channel": "MoS2", "host": "Zr", "guest": "Dy", "share": 0.5, "nitrogen": 0}, "what": "one periodic stack of partly crystallised Dy₂Zr₂O₇ and monolayer MoS₂, with two interfaces", "formula": "Dy20Mo12Zr20H8O74S24", "method": "A stack is periodic, with one perfect trigonal prismatic sheet of 12 formula units between the two faces of a film of the insulator. The film was melted and quenched alone by the learned potential PET-MAD, with every mass set to 25 u, and four hydrogens on each face, which extra anions balance (two H₂O in an oxide). Restraints kept it within 21 Å, the anions apart, and each hydrogen on an anion near its face. That potential, with D3's dispersion, laid the sheet on the film and set the stack's height. Then r²SCAN+rVV10 relaxed its atoms for up to about eight steps at Γ, and r²SCAN at one other k-point lined up the sheet and the film's middle by the potentials at their atoms. The insulator's edges are medians over 6 cells of the glass alone, which PET-MAD quenched and r²SCAN relaxed. They are from PBE0 with 1/ε∞ of exact exchange, in one snapshot of PET-MAD's zero-point and 300 K vibrations. The sheet is cut from the 2H crystal, as r²SCAN+rVV10 relaxes that. Its edges are the free sheet's in HSE06, each moved as spin–orbit coupling moves r²SCAN's. The code is our DFT code, but for the crystal, the spin–orbit shifts and the glass's ε∞, which are VASP's.", "check_against_measurements": {"summary": "This method failed its check, against 20 barriers for holes by photoemission on MoS₂ and WS₂ of one or more layers. A change of insulator was 1.31 eV off (root mean square), where 0.5 was allowed and predicting no change gives 1.28. The values were 1.0 eV off, and the worst, one each of TiO₂ and ZnO, 2.5 eV. Three changes of channel on silica were 0.95 eV off, against 0.57. Six conduction edges by internal photoemission were from 0.4 eV too low to 1.4 eV too high. These figures are from before hydrogen was tethered to the anions in the melt. The channel's gap, which the barrier for electrons subtracts, is unchecked, as are the density, the permittivity and the bonds.", "properties": {}}, "known_limit": "Where our DFT code holds a lanthanide's 4f shell in the core, it uses pslibrary's PAW files with an added f projector. That projector was set by agreement with VASP, so a repeat in VASP isn't wholly independent.", "caveats": ["The barriers rest on the dipoles of the film's faces, which the potential and the assumed amount of hydrogen set, and the standard errors leave that out. The potential feels no long-range field, and nothing keeps a film unpolarised. So a stack's barriers are for the film's middle, between faces whose own can differ by 2 eV. An insulator that is grown on a sheet may meet it quite differently, and its screening of the sheet's gap isn't included.", "A stack has a gap if r²SCAN gives it over 0.3 eV at its one k-point. The others are averaged in, and the mean is unsound if they are the majority.", "The learned potential treated Dy as Y. DFT has Dy with its 4f shell in the core, so the edges leave out any 4f levels.", "By our own rule, a cell is partly crystallised if its cations' strongest Bragg peak is over half a perfect crystal's. Glassy ones have 0.15 to 0.4 of it, and some lie between.", "The hybrid's gaps of these glasses can miss those of real films by about 2 eV either way. Silica's is 9.9 eV against a measured 8.9 (Afanas'ev and Stesmans, 2000).", "The quick quench leaves defects in some films, such as molecules of water, or silicon with under four anions."], "against_photoemission": "This very pair wasn't compared. In the check's ZrO₂ on monolayer MoS₂, the barrier for holes is 1.51 eV below one group's measured value. In the check's ZrO₂ on multilayer MoS₂, the barrier for holes is 0.23 eV above one group's measured value. Those two groups' measurements conflict by about 1.7 eV, once the calculated change with thickness is allowed for. This design may miss by another amount.", "this_stack": {"electron_barrier_ev": 3.668, "hole_barrier_ev": 0.02, "r2scan_gap_at_one_k_point_ev": 1.231}, "mean_of_all_stacks": {"electron_barrier_ev": 2.941, "hole_barrier_ev": 0.747, "percent_with_a_gap": 100.0}, "partly_crystallised": true, "strongest_bragg_peak_of_the_cations": 0.538, "closest_pair_across_without_hydrogen": {"atoms": "S–O", "angstrom": 2.83}, "hydrogens_on_no_anion": 0, "oxygens_with_two_or_more_hydrogens": 0, "quench_ps": 14.1, "structure_from_learned_potential": {"lattice_angstrom": [[11.0, 0.0, 0.0], [-5.5, 9.526, 0.0], [0.0, 0.0, 25.006]], "sites_fractional": [["Mo", 0.1819, 0.688, 0.0663], ["S", 0.8497, 0.3537, 0.0033], ["S", 0.8479, 0.3537, 0.1279], ["Mo", 0.3503, 0.0208, 0.0644], ["S", 0.0162, 0.686, 0.003], ["S", 0.0141, 0.6864, 0.1273], ["Mo", 0.1828, 0.1882, 0.0642], ["S", 0.848, 0.8539, 0.0027], ["S", 0.8469, 0.8531, 0.1263], ["Mo", 0.3512, 0.5227, 0.0655], ["S", 0.0146, 0.1878, 0.0032], ["S", 0.0167, 0.1866, 0.1278], ["Mo", 0.5155, 0.8534, 0.0654], ["S", 0.1818, 0.5204, 0.0061], ["S", 0.1822, 0.5195, 0.1282], ["Mo", 0.517, 0.3545, 0.065], ["S", 0.1826, 0.0207, 0.002], ["S", 0.1843, 0.0227, 0.1255], ["Mo", 0.6808, 0.6862, 0.0648], ["S", 0.3503, 0.3561, 0.0028], ["S", 0.3497, 0.3551, 0.1265], ["Mo", 0.8481, 0.0205, 0.0652], ["S", 0.5151, 0.6877, 0.0028], ["S", 0.5165, 0.6882, 0.1277], ["Mo", 0.6828, 0.1871, 0.0652], ["S", 0.3483, 0.8519, 0.0032], ["S", 0.3495, 0.8555, 0.1276], ["Mo", 0.8487, 0.52, 0.0652], ["S", 0.5173, 0.1882, 0.0027], ["S", 0.516, 0.1876, 0.127], ["Mo", 0.0152, 0.853, 0.0645], ["S", 0.6826, 0.5204, 0.0028], ["S", 0.682, 0.5206, 0.1273], ["Mo", 0.0138, 0.3524, 0.0662], ["S", 0.682, 0.02, 0.0031], ["S", 0.682, 0.0206, 0.1274], ["Zr", 0.3408, 0.0381, 0.4398], ["O", 0.7413, 0.6106, 0.4203], ["O", 0.3628, 0.5239, 0.417], ["Dy", 0.3199, 0.2384, 0.6635], ["Zr", 0.0294, 0.8788, 0.2982], ["O", 0.311, 0.0741, 0.6078], ["O", 0.6944, 0.8542, 0.8015], ["O", 0.5887, 0.6847, 0.3516], ["O", 0.4017, 0.9133, 0.3991], ["O", 0.4409, 0.8069, 0.5881], ["O", 0.0484, 0.8764, 0.2196], ["Zr", 0.4318, 0.6281, 0.5655], ["O", 0.2366, 0.9987, 0.3181], ["Dy", 0.2767, 0.695, 0.4377], ["O", 0.5588, 0.0937, 0.5982], ["O", 0.1561, 0.5159, 0.8851], ["Dy", 0.8425, 0.7899, 0.7626], ["Dy", 0.4818, 0.437, 0.7789], ["Dy", 0.6017, 0.7147, 0.4419], ["O", 0.8439, 0.3094, 0.8212], ["O", 0.4242, 0.4585, 0.6975], ["Zr", 0.484, 0.7934, 0.8031], ["O", 0.9441, 0.3385, 0.3837], ["Zr", 0.4662, 0.2068, 0.554], ["Zr", 0.3712, 0.2191, 0.3207], ["O", 0.8808, 0.9999, 0.7234], ["Dy", 0.2589, 0.3071, 0.4583], ["Dy", 0.3615, 0.8851, 0.3154], ["O", 0.4578, 0.7581, 0.4887], ["O", 0.9259, 0.912, 0.6068], ["Zr", 0.0045, 0.2153, 0.3399], ["Zr", 0.6123, 0.5172, 0.6529], ["O", 0.2881, 0.467, 0.5201], ["O", 0.133, 0.1632, 0.601], ["O", 0.7809, 0.1195, 0.3286], ["Zr", 0.8925, 0.0365, 0.4655], ["O", 0.1361, 0.8181, 0.5794], ["Zr", 0.7225, 0.2434, 0.6427], ["O", 0.2712, 0.6538, 0.3502], ["O", 0.9356, 0.6583, 0.7837], ["Zr", 0.7861, 0.7446, 0.5575], ["Dy", 0.328, 0.8843, 0.6347], ["O", 0.5288, 0.8587, 0.2756], ["Dy", 0.2099, 0.3684, 0.2341], ["O", 0.368, 0.5618, 0.2562], ["Dy", 0.9911, 0.6015, 0.6069], ["Dy", 0.5906, 0.9739, 0.5301], ["O", 0.8615, 0.4357, 0.6664], ["O", 0.0366, 0.5779, 0.4342], ["O", 0.1212, 0.2387, 0.6948], ["O", 0.3492, 0.2077, 0.7545], ["O", 0.6059, 0.6761, 0.6126], ["O", 0.0646, 0.4879, 0.7606], ["Dy", 0.7312, 0.8983, 0.3176], ["O", 0.05, 0.3752, 0.2833], ["O", 0.6838, 0.3414, 0.547], ["Dy", 0.157, 0.7762, 0.7564], ["Dy", 0.1259, 0.1395, 0.7706], ["O", 0.136, 0.7345, 0.2769], ["Zr", 0.6699, 0.4542, 0.4844], ["O", 0.1557, 0.692, 0.6749], ["Zr", 0.7209, 0.2558, 0.3574], ["O", 0.9719, 0.7284, 0.3614], ["Dy", 0.1119, 0.3519, 0.5742], ["O", 0.9998, 0.4556, 0.5509], ["Dy", 0.7779, 0.0788, 0.7826], ["Zr", 0.0753, 0.3856, 0.8233], ["Zr", 0.5097, 0.1457, 0.7502], ["O", 0.8696, 0.1821, 0.6182], ["O", 0.522, 0.4317, 0.3249], ["O", 0.9697, 0.0284, 0.3032], ["O", 0.2397, 0.3218, 0.3228], ["O", 0.2854, 0.7666, 0.8293], ["O", 0.2755, 0.5245, 0.6208], ["O", 0.469, 0.3299, 0.4886], ["O", 0.5225, 0.1565, 0.3262], ["O", 0.4657, 0.3687, 0.6001], ["Zr", 0.7246, 0.586, 0.339], ["Zr", 0.3866, 0.5397, 0.3352], ["O", 0.6087, 0.3306, 0.7938], ["O", 0.5662, 0.2857, 0.6796], ["O", 0.4071, 0.7179, 0.7355], ["O", 0.1815, 0.8464, 0.4571], ["O", 0.7973, 0.4453, 0.3218], ["O", 0.0731, 0.9256, 0.7585], ["Dy", 0.0355, 0.5424, 0.3345], ["O", 0.7661, 0.1189, 0.4737], ["O", 0.6896, 0.578, 0.7303], ["O", 0.2444, 0.3873, 0.7912], ["O", 0.8058, 0.7469, 0.2888], ["O", 0.8042, 0.6231, 0.6173], ["Zr", 0.9759, 0.7246, 0.4458], ["O", 0.4746, 0.6081, 0.8387], ["O", 0.7784, 0.9084, 0.4048], ["O", 0.3517, 0.9706, 0.7164], ["Zr", 0.954, 0.0796, 0.6512], ["O", 0.7137, 0.336, 0.43], ["O", 0.7338, 0.8841, 0.5193], ["O", 0.4765, 0.0721, 0.4959], ["O", 0.9863, 0.1731, 0.8227], ["Dy", 0.8244, 0.452, 0.7542], ["O", 0.0363, 0.2348, 0.4992], ["O", 0.7062, 0.1707, 0.7176], ["O", 0.3336, 0.1935, 0.399], ["O", 0.9662, 0.8905, 0.4971], ["O", 0.553, 0.0093, 0.7991], ["O", 0.3005, 0.2195, 0.2401], ["O", 0.0544, 0.1545, 0.4076], ["O", 0.2518, 0.1062, 0.504], ["O", 0.6083, 0.6031, 0.5137], ["Dy", 0.9068, 0.3489, 0.4751], ["Dy", 0.2465, 0.5162, 0.7067], ["Zr", 0.1203, 0.9849, 0.5618], ["O", 0.8651, 0.6231, 0.5142], ["H", 0.4833, 0.767, 0.2577], ["H", 0.1233, 0.7355, 0.2387], ["H", 0.9667, 0.8519, 0.1982], ["H", 0.2856, 0.1493, 0.2138], ["H", 0.165, 0.5119, 0.9234], ["H", 0.2319, 0.6953, 0.8561], ["H", 0.3844, 0.5492, 0.8554], ["H", 0.7759, 0.3015, 0.8473]]}, "structure_after_r2scan": {"lattice_angstrom": [[11.0, 0.0, 0.0], [-5.5, 9.526, 0.0], [0.0, 0.0, 25.006]], "sites_fractional": [["Mo", 0.2012, 0.7171, 0.0671], ["S", 0.8687, 0.3825, 0.0037], ["S", 0.8673, 0.383, 0.1291], ["Mo", 0.3689, 0.0501, 0.0656], ["S", 0.0356, 0.7156, 0.0034], ["S", 0.0334, 0.7161, 0.1283], ["Mo", 0.2021, 0.2169, 0.0654], ["S", 0.867, 0.8829, 0.0034], ["S", 0.8669, 0.8821, 0.1276], ["Mo", 0.3694, 0.5505, 0.067], ["S", 0.0342, 0.217, 0.0038], ["S", 0.0357, 0.2158, 0.1291], ["Mo", 0.5347, 0.8826, 0.0667], ["S", 0.2023, 0.5505, 0.0062], ["S", 0.2013, 0.5492, 0.1299], ["Mo", 0.5351, 0.3828, 0.0662], ["S", 0.202, 0.0501, 0.0027], ["S", 0.2021, 0.05, 0.1266], ["Mo", 0.7005, 0.7155, 0.0659], ["S", 0.3692, 0.3846, 0.0037], ["S", 0.3683, 0.3829, 0.1286], ["Mo", 0.8676, 0.0496, 0.0662], ["S", 0.534, 0.7162, 0.0038], ["S", 0.5358, 0.7166, 0.1294], ["Mo", 0.7016, 0.2163, 0.0663], ["S", 0.3679, 0.8819, 0.004], ["S", 0.3685, 0.8845, 0.1292], ["Mo", 0.8683, 0.5492, 0.0659], ["S", 0.5358, 0.2169, 0.0035], ["S", 0.5346, 0.2159, 0.1287], ["Mo", 0.0347, 0.8827, 0.0653], ["S", 0.7013, 0.5491, 0.0035], ["S", 0.7018, 0.5495, 0.1286], ["Mo", 0.034, 0.3826, 0.067], ["S", 0.7009, 0.0491, 0.0039], ["S", 0.7014, 0.0497, 0.129], ["Zr", 0.337, 0.0314, 0.4399], ["O", 0.7369, 0.5996, 0.4206], ["O", 0.3614, 0.5182, 0.4168], ["Dy", 0.3118, 0.2282, 0.6632], ["Zr", 0.0268, 0.8724, 0.3002], ["O", 0.3028, 0.0638, 0.6078], ["O", 0.687, 0.8441, 0.7992], ["O", 0.5877, 0.6781, 0.3517], ["O", 0.3986, 0.906, 0.3987], ["O", 0.4371, 0.7985, 0.5883], ["O", 0.0669, 0.8981, 0.2204], ["Zr", 0.4265, 0.619, 0.566], ["O", 0.2338, 0.9922, 0.3192], ["Dy", 0.2744, 0.6907, 0.4378], ["O", 0.5491, 0.0828, 0.5977], ["O", 0.1344, 0.5007, 0.8856], ["Dy", 0.8351, 0.7801, 0.7594], ["Dy", 0.4765, 0.4266, 0.7779], ["Dy", 0.5987, 0.7069, 0.4428], ["O", 0.8329, 0.2976, 0.819], ["O", 0.4182, 0.4488, 0.6971], ["Zr", 0.4773, 0.7846, 0.8008], ["O", 0.9413, 0.3304, 0.3843], ["Zr", 0.4584, 0.1963, 0.5545], ["Zr", 0.3706, 0.2132, 0.3214], ["O", 0.8756, 0.9929, 0.7226], ["Dy", 0.2554, 0.2997, 0.4587], ["Dy", 0.3566, 0.8762, 0.3158], ["O", 0.454, 0.7506, 0.4891], ["O", 0.9198, 0.9037, 0.606], ["Zr", 0.0009, 0.2073, 0.3412], ["Zr", 0.6059, 0.5029, 0.6524], ["O", 0.2833, 0.4585, 0.5198], ["O", 0.1262, 0.1535, 0.6007], ["O", 0.7779, 0.1118, 0.3293], ["Zr", 0.8887, 0.0274, 0.4656], ["O", 0.1298, 0.8087, 0.5789], ["Zr", 0.7157, 0.2342, 0.6399], ["O", 0.2694, 0.6487, 0.3497], ["O", 0.9295, 0.6513, 0.7828], ["Zr", 0.7796, 0.7337, 0.5581], ["Dy", 0.3204, 0.8738, 0.6339], ["O", 0.5256, 0.8522, 0.2756], ["Dy", 0.2057, 0.3575, 0.2372], ["O", 0.3651, 0.5533, 0.2556], ["Dy", 0.9847, 0.5913, 0.6066], ["Dy", 0.5856, 0.9644, 0.5301], ["O", 0.8513, 0.4263, 0.6653], ["O", 0.0338, 0.5693, 0.4336], ["O", 0.1141, 0.2318, 0.6941], ["O", 0.342, 0.1995, 0.754], ["O", 0.6002, 0.6643, 0.6123], ["O", 0.0548, 0.4766, 0.759], ["Dy", 0.729, 0.8913, 0.3176], ["O", 0.0475, 0.3697, 0.2841], ["O", 0.677, 0.334, 0.5508], ["Dy", 0.1508, 0.768, 0.7549], ["Dy", 0.1174, 0.1303, 0.7693], ["O", 0.1252, 0.7273, 0.278], ["Zr", 0.6662, 0.4439, 0.4859], ["O", 0.1474, 0.6818, 0.6744], ["Zr", 0.7168, 0.2462, 0.3591], ["O", 0.9688, 0.7231, 0.3625], ["Dy", 0.1084, 0.3431, 0.5739], ["O", 0.9933, 0.4443, 0.5513], ["Dy", 0.7699, 0.0693, 0.78], ["Zr", 0.0635, 0.3745, 0.8221], ["Zr", 0.5027, 0.1366, 0.7482], ["O", 0.8589, 0.1695, 0.6162], ["O", 0.519, 0.4262, 0.3233], ["O", 0.9666, 0.0222, 0.3025], ["O", 0.2368, 0.3164, 0.3231], ["O", 0.277, 0.7527, 0.8279], ["O", 0.2689, 0.5162, 0.6207], ["O", 0.4654, 0.3203, 0.4881], ["O", 0.5201, 0.15, 0.3268], ["O", 0.4541, 0.3584, 0.5991], ["Zr", 0.7216, 0.5787, 0.3393], ["Zr", 0.3851, 0.5347, 0.336], ["O", 0.6031, 0.3201, 0.7928], ["O", 0.5571, 0.2778, 0.6783], ["O", 0.3996, 0.7104, 0.7331], ["O", 0.1779, 0.8382, 0.4563], ["O", 0.7935, 0.437, 0.3238], ["O", 0.0659, 0.9168, 0.7549], ["Dy", 0.0307, 0.5341, 0.337], ["O", 0.7621, 0.1094, 0.4729], ["O", 0.683, 0.5649, 0.7297], ["O", 0.2355, 0.3791, 0.7914], ["O", 0.8064, 0.7397, 0.2879], ["O", 0.8001, 0.6169, 0.6183], ["Zr", 0.9713, 0.7159, 0.447], ["O", 0.4649, 0.5969, 0.8359], ["O", 0.7762, 0.9, 0.4041], ["O", 0.3436, 0.9617, 0.7153], ["Zr", 0.9469, 0.0711, 0.65], ["O", 0.7117, 0.3265, 0.4318], ["O", 0.7288, 0.8741, 0.5182], ["O", 0.4717, 0.063, 0.4959], ["O", 0.9767, 0.1631, 0.8215], ["Dy", 0.8188, 0.4441, 0.7526], ["O", 0.0323, 0.2278, 0.4979], ["O", 0.6967, 0.1598, 0.7152], ["O", 0.333, 0.1893, 0.3989], ["O", 0.9617, 0.8811, 0.4964], ["O", 0.5453, 0.9993, 0.7978], ["O", 0.2954, 0.2071, 0.2393], ["O", 0.0526, 0.1452, 0.4075], ["O", 0.2466, 0.0981, 0.5035], ["O", 0.6041, 0.5926, 0.5137], ["Dy", 0.9061, 0.3402, 0.475], ["Dy", 0.2397, 0.5063, 0.7064], ["Zr", 0.1141, 0.9757, 0.5617], ["O", 0.8616, 0.6136, 0.5153], ["H", 0.4788, 0.7587, 0.2591], ["H", 0.1187, 0.7283, 0.2395], ["H", 0.9857, 0.8867, 0.2012], ["H", 0.2403, 0.1124, 0.2256], ["H", 0.1619, 0.5066, 0.9224], ["H", 0.2209, 0.6804, 0.854], ["H", 0.3674, 0.5318, 0.8445], ["H", 0.7546, 0.2875, 0.8399]]}, "definitions": "The barrier for holes is the channel's valence edge less the insulator's, and that for electrons is the insulator's conduction edge less the channel's. By our own rule, the glass's valence edge passes over one filled level for every 20 anions, which in oxides usually puts it 0.2 to 0.7 eV under the highest, and with nitrogen can put it further. Its conduction edge passes over up to as many empty levels that are spread over fewer than ten atoms.", "run_times": ["r²SCAN and HSE06 on the channel in our DFT code, 2 runs (3 to 12 atoms): 8 to 30 s each on 16 vCPUs (AMD EPYC, Intel Xeon).", "melt, quench and vibrations of the glass with PET-MAD, 6 runs (99 atoms): 1,645 to 2,192 s each on 4 vCPUs (AMD EPYC).", "r²SCAN relaxation of the glass in our DFT code, 6 runs (99 atoms): 100 to 491 s each on 16 vCPUs (AMD EPYC, Intel Xeon).", "levels of the glass in our DFT code, once with HSE06 and twice with dielectric-dependent PBE0, 6 runs (99 atoms): 226 to 477 s each on 16 vCPUs (AMD EPYC, Intel Xeon).", "melt and quench of the film with PET-MAD, 16 runs (122 atoms): 630 to 2,782 s each on 4 vCPUs (AMD EPYC, Intel Xeon).", "relaxation of the sheet on the film with PET-MAD and D3, 16 runs (158 atoms): 476 to 1,164 s each on 4 vCPUs (AMD EPYC).", "r²SCAN+rVV10 relaxation of the stack in our DFT code, 16 runs (158 atoms): 69 to 206 s each on 16 vCPUs (AMD EPYC, Intel Xeon)."]}